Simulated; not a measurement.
{"material": "Hf0.5Zr0.5O2 with La on 12.5% of the cation sites, Ce on 6.25% of the cation sites and compensating vacancies on 3.12% of the O sites, stress-free", "wanted": "its permittivity, stiffness and piezoelectric constants", "series": ["Hf0.5Zr0.5O2 with 4 X on cation sites, 2 Ce on cation sites and 2 anion vacancies, in a cell of 32 formula units, stress-free: the element X changes", "Hf0.5Zr0.5O2 with 4 La on cation sites, 2 X on cation sites and 2 anion vacancies, in a cell of 32 formula units, stress-free: the element X changes", "Hf0.5Zr0.5O2 with 2n La on cation sites, n Ce on cation sites and n anion vacancies, in a cell of 32 formula units, stress-free: the number n changes", "Fluorite oxides with 4 La on cation sites, 2 Ce on cation sites and 2 anion vacancies, in a cell of 32 formula units, stress-free: the host changes"], "method": "Plane-wave PAW DFT in our DFT code, at 0 K, in a neutral periodic cell of 32 formula units, Hf13Zr13La4Ce2O62, with a smooth cutoff centred at 570 eV (510 in HSE06). Structures were searched with the learned potential PET-MAD, and relaxed on the forces of r²SCAN+rVV10. The cations are in one fixed quasi-random arrangement. Vacancies and guest anions are on the lowest sites that a search of each stress-free phase found. The search for the tetragonal phase leans against forms in which Hf and Zr lose their eighth bond, so such a form can lie lower. The cell's edges are relaxed and its angles held, but for the monoclinic one. Values in r²SCAN, PBEsol, LDA and HSE06 are each relaxed again in that functional, on its own lattice. Gaps are between the last filled and the first empty level on four k-points that include Γ, after a search for lower electronic states. Optical permittivities and Born charges are by perturbation theory, on k-points that our DFT code refines. The ions' harmonic response, the stiffness and the Berry phases are by finite differences on the k-point (¼, ¼, ¼), and in HSE06 on those four points.", "definitions": "Permittivities are relative and at fixed strain, stiffnesses are at fixed field, and piezoelectric constants are the proper ones. All are those of one domain, with no part from moving walls, hopping defects or a change of phase. Axes 1, 2 and 3 are x, y and z, which lie along or near each cell's a, b and c. In the polar phase a is the long axis, and c points along the polarisation as counted from the fluorite structure. The tetragonal phase has a cell like the fluorite's, and its fourfold axis is that of its largest shift, which is usually a. d33f is along c, with the plane across it clamped. A mean is a third of the trace. The effective polar frequency is that at which one vibration with all the Born charges' strength would give the ions' part of the permittivity. The shifts are means along axis 3, for a field or a strain along it, and linearity is tested only there. Coordinations are Hoppe's effective ones.", "known_errors": ["Mean errors of r²SCAN+rVV10 against measurements at room temperature, with marks that were set beforehand: monoclinic and polar fluorites' static permittivity, 17% on 4 values (mark 25%); bulk yttria-stabilised zirconia's static permittivity, 21% on 4 values (mark 20%) and 44% on 1 change with doping, which misses; doped tetragonal and cubic films' static permittivity, 41% on 6 values (mark 25%), which misses; yttria-stabilised zirconia's optical permittivity, 9% on 1 value (mark 10%).", "For HfO2 and its alloys alone, the sizes were off by these amounts: static permittivity −31 to +145% (8 values).", "For ZrO2 and its alloys alone, the sizes were off by these amounts: static permittivity −11 to +27% (6 values); optical permittivity +9% (1 value).", "Laboratories differ by up to about half on these permittivities. Stiffnesses, piezoelectric constants, strained films and uncompensated vacancies weren't checked against measurements.", "Against denser k-meshes, in one or two doped cells, the semilocal permittivities, stiffnesses and e33 moved by 0.2% at most, and the shears' e by under 2%, but the one k-point splits tetragonal HfO2's two equal principal values by up to 6%.", "In 16 polar cells VASP, along our DFT code's patterns of shifts, differed on average by 2.9% in the ions' part of ε33, 3.7% in e33 and 0.6% in C33.", "In 3 doped hafnias, the standard deviation between two or three quasi-random arrangements was 0 to 2% in the monoclinic phase's mean static permittivity, 1 to 5% in the polar one's, 18 to 39% in the tetragonal one's and 7 to 43% in e33.", "In 5 doped zirconias, the standard deviation between two or three quasi-random arrangements was 0 to 1% in the monoclinic phase's mean static permittivity, 1 to 10% in the polar one's, 2 to 7% in the tetragonal one's and 3 to 32% in e33."], "doubts": ["Some of these results are doubtful; see the notes after them."], "phases": {"polar orthorhombic (Pca2₁)": {"mean_static_permittivity": {"r²SCAN+rVV10": 26.5, "r²SCAN": 27.7, "PBEsol": 28.1, "LDA": 25.9, "HSE06": 27.2}, "static_permittivity_11_22_33": {"r²SCAN+rVV10": [23.5, 26.9, 29.0], "r²SCAN": [24.3, 28.3, 30.5], "PBEsol": [25.0, 28.6, 30.7], "LDA": [23.4, 26.4, 27.8], "HSE06": [23.3, 27.4, 30.8]}, "mean_optical_permittivity": {"r²SCAN+rVV10": 4.95, "r²SCAN": 4.93, "PBEsol": 5.41, "LDA": 5.42, "HSE06": 4.53}, "e33_C_per_m2": {"r²SCAN+rVV10": -0.7, "r²SCAN": -0.69, "PBEsol": -0.65, "LDA": -0.65, "HSE06": -0.87}, "e31_C_per_m2": {"r²SCAN+rVV10": -0.56, "r²SCAN": -0.86, "PBEsol": -0.48, "LDA": -0.24, "HSE06": -1.06}, "e32_C_per_m2": {"r²SCAN+rVV10": -0.79, "r²SCAN": -0.9, "PBEsol": -0.74, "LDA": -0.57, "HSE06": -1.01}, "e15_C_per_m2": {"r²SCAN+rVV10": 0.13, "r²SCAN": 0.09, "PBEsol": 0.15, "LDA": 0.19, "HSE06": 0.06}, "e24_C_per_m2": {"r²SCAN+rVV10": 0.46, "r²SCAN": 0.45, "PBEsol": 0.48, "LDA": 0.51, "HSE06": 0.37}, "d33_pm_per_V": {"r²SCAN+rVV10": -1.2, "r²SCAN": -0.8, "PBEsol": -1.1, "LDA": -1.4, "HSE06": -1.2}, "d31_pm_per_V": {"r²SCAN+rVV10": -0.5, "r²SCAN": -1.7, "PBEsol": -0.3, "LDA": 0.4, "HSE06": -2.2}, "d32_pm_per_V": {"r²SCAN+rVV10": -1.5, "r²SCAN": -1.6, "PBEsol": -1.5, "LDA": -1.1, "HSE06": -1.6}, "d15_pm_per_V": {"r²SCAN+rVV10": 2.2, "r²SCAN": 1.6, "PBEsol": 2.5, "LDA": 2.8, "HSE06": 1.1}, "d24_pm_per_V": {"r²SCAN+rVV10": 6.4, "r²SCAN": 6.5, "PBEsol": 7.1, "LDA": 6.9, "HSE06": 5.3}, "d33f_pm_per_V": {"r²SCAN+rVV10": -1.91, "r²SCAN": -1.9, "PBEsol": -1.8, "LDA": -1.73, "HSE06": -2.33}, "C11_C22_C33_GPa": {"r²SCAN+rVV10": [332, 371, 367], "r²SCAN": [314, 363, 362], "PBEsol": [322, 360, 356], "LDA": [354, 383, 377], "HSE06": [309, 371, 369]}, "C23_C13_C12_GPa": {"r²SCAN+rVV10": [137, 117, 131], "r²SCAN": [132, 108, 121], "PBEsol": [133, 115, 128], "LDA": [145, 131, 144], "HSE06": [129, 101, 116]}, "C44_C55_C66_GPa": {"r²SCAN+rVV10": [75, 66, 84], "r²SCAN": [72, 62, 81], "PBEsol": [70, 62, 80], "LDA": [76, 69, 87], "HSE06": [73, 60, 82]}, "Hill_bulk_and_shear_moduli_GPa": {"r²SCAN+rVV10": [203, 88], "r²SCAN": [194, 85], "PBEsol": [198, 84], "LDA": [217, 91], "HSE06": [192, 87]}, "gap_eV": {"r²SCAN+rVV10": 1.96, "r²SCAN": 1.93, "PBEsol": 1.72, "LDA": 1.76, "HSE06": 3.58}, "lattice_constants_A": {"r²SCAN+rVV10": [5.277, 5.169, 5.173], "r²SCAN": [5.295, 5.181, 5.186], "PBEsol": [5.263, 5.16, 5.163], "LDA": [5.215, 5.121, 5.123], "HSE06": [5.286, 5.171, 5.176]}, "what_explains_them_in_r²SCAN+rVV10": {"volume_per_cation_site_A3": 35.27, "density_g_per_cm3": 7.847, "by_element": {"La": {"coordination": 7.1, "bond_A": 2.425, "bader_charge_e": 2.15, "mean_born_charge_e": 4.26, "shift_against_O_pm_per_MV_per_cm": 1.19, "shift_against_O_pm_per_percent_of_strain": -0.82}, "Hf": {"coordination": 6.6, "bond_A": 2.136, "bader_charge_e": 2.72, "mean_born_charge_e": 5.27, "shift_against_O_pm_per_MV_per_cm": 0.94, "shift_against_O_pm_per_percent_of_strain": -0.53}, "Zr": {"coordination": 6.4, "bond_A": 2.139, "bader_charge_e": 2.68, "mean_born_charge_e": 5.32, "shift_against_O_pm_per_MV_per_cm": 1.12, "shift_against_O_pm_per_percent_of_strain": -0.54}, "Ce": {"coordination": 7.4, "bond_A": 2.324, "bader_charge_e": 2.4, "mean_born_charge_e": 5.28, "shift_against_O_pm_per_MV_per_cm": 1.06, "shift_against_O_pm_per_percent_of_strain": -1.0}, "O": {"coordination": 3.3, "bond_A": 2.162, "bader_charge_e": -1.35, "mean_born_charge_e": -2.67}}, "largest_shear_stress_that_the_held_shape_leaves_GPa": 1.2, "anions'_mean_polar_shift_A": 0.182, "vacancies'_and_guest_anions'_sites": [{"what": "anion vacancy", "bonded_sites": ["Hf", "Hf", "Zr"], "nearest_dopant_A": 3.5, "nearest_vacancy_A": 3.0}, {"what": "anion vacancy", "bonded_sites": ["Hf", "La", "Zr"], "nearest_dopant_A": 2.1, "nearest_vacancy_A": 3.0}], "effective_polar_frequency_per_cm": 272, "ions'_part_of_the_permittivity_33": {"linear": 24.1, "between fields of ±1 MV/cm": 24.1}, "with_the_ions_clamped": {"e33_C_per_m2": 0.4, "C33_GPa": 410}, "ions'_part_of_e33_C_per_m2": {"linear": -1.11, "between strains of ±0.5%": -1.11}}}, "tetragonal (P4₂/nmc)": {"mean_static_permittivity": {"r²SCAN+rVV10": 31.6, "r²SCAN": 32.1, "PBEsol": 33.7, "LDA": 29.1, "HSE06": 30.4}, "static_permittivity's_principal_values": {"r²SCAN+rVV10": [25.0, 33.3, 36.4], "r²SCAN": [26.0, 34.6, 35.7], "PBEsol": [26.4, 34.3, 40.5], "LDA": [26.9, 28.4, 32.0], "HSE06": [24.9, 32.6, 33.7]}, "mean_optical_permittivity": {"r²SCAN+rVV10": 4.98, "r²SCAN": 4.96, "PBEsol": 5.44, "LDA": 5.46, "HSE06": 4.57}, "Hill_bulk_and_shear_moduli_GPa": {"r²SCAN+rVV10": [198, 77]}, "gap_eV": {"r²SCAN+rVV10": 1.98, "r²SCAN": 1.95, "PBEsol": 1.77, "LDA": 1.75, "HSE06": 3.73}, "lattice_constants_A": {"r²SCAN+rVV10": [5.218, 5.176, 5.181], "r²SCAN": [5.235, 5.19, 5.194], "PBEsol": [5.205, 5.165, 5.171], "LDA": [5.14, 5.126, 5.131], "HSE06": [5.223, 5.18, 5.182]}, "share_of_Hf_and_Zr_with_eight_bonds_of_those_that_vacancies_allow": {"r²SCAN+rVV10": 0.36, "r²SCAN": 0.26, "PBEsol": 0.36, "LDA": 0.46, "HSE06": 0.31}, "what_explains_them_in_r²SCAN+rVV10": {"volume_per_cation_site_A3": 34.98, "density_g_per_cm3": 7.912, "by_element": {"La": {"coordination": 7.7, "bond_A": 2.441, "bader_charge_e": 2.15, "mean_born_charge_e": 4.23, "shift_against_O_pm_per_MV_per_cm": 1.06}, "Hf": {"coordination": 6.6, "bond_A": 2.132, "bader_charge_e": 2.72, "mean_born_charge_e": 5.27, "shift_against_O_pm_per_MV_per_cm": 1.36}, "Zr": {"coordination": 6.7, "bond_A": 2.163, "bader_charge_e": 2.69, "mean_born_charge_e": 5.39, "shift_against_O_pm_per_MV_per_cm": 1.26}, "Ce": {"coordination": 7.1, "bond_A": 2.309, "bader_charge_e": 2.41, "mean_born_charge_e": 5.29, "shift_against_O_pm_per_MV_per_cm": 1.22}, "O": {"coordination": 3.4, "bond_A": 2.173, "bader_charge_e": -1.35, "mean_born_charge_e": -2.68}}, "largest_shear_stress_that_the_held_shape_leaves_GPa": 0.8, "anions'_mean_tetragonal_shift_along_a_b_c_A": [0.14, 0.02, 0.01], "vacancies'_and_guest_anions'_sites": [{"what": "anion vacancy", "bonded_sites": ["Hf", "Hf", "Zr", "Zr"], "nearest_dopant_A": 4.1, "nearest_vacancy_A": 7.4}, {"what": "anion vacancy", "bonded_sites": ["Hf", "Hf", "Hf", "La"], "nearest_dopant_A": 2.1, "nearest_vacancy_A": 7.4}], "effective_polar_frequency_per_cm": 246, "ions'_part_of_the_permittivity_33": {"linear": 30.0, "between fields of ±1 MV/cm": 30.2}}}, "monoclinic (P2₁/c)": {"mean_static_permittivity": {"r²SCAN+rVV10": 20.7, "r²SCAN": 21.3, "PBEsol": 21.6, "LDA": 20.3, "HSE06": 20.6}, "static_permittivity's_principal_values": {"r²SCAN+rVV10": [18.0, 21.3, 23.0], "r²SCAN": [18.5, 21.8, 23.6], "PBEsol": [18.9, 22.0, 23.9], "LDA": [17.8, 20.7, 22.5], "HSE06": [18.1, 20.9, 22.8]}, "mean_optical_permittivity": {"r²SCAN+rVV10": 4.78, "r²SCAN": 4.75, "PBEsol": 5.19, "LDA": 5.21, "HSE06": 4.37}, "Hill_bulk_and_shear_moduli_GPa": {"r²SCAN+rVV10": [169, 79]}, "gap_eV": {"r²SCAN+rVV10": 2.25, "r²SCAN": 2.21, "PBEsol": 1.99, "LDA": 2.04, "HSE06": 3.93}, "lattice_constants_A": {"r²SCAN+rVV10": [5.349, 5.214, 5.275], "r²SCAN": [5.376, 5.237, 5.28], "PBEsol": [5.347, 5.215, 5.262], "LDA": [5.294, 5.17, 5.225], "HSE06": [5.373, 5.236, 5.265]}, "what_explains_them_in_r²SCAN+rVV10": {"angles_deg": [90.0, 90.0, 97.6], "volume_per_cation_site_A3": 36.46, "density_g_per_cm3": 7.593, "by_element": {"La": {"coordination": 6.7, "bond_A": 2.398, "bader_charge_e": 2.15, "mean_born_charge_e": 4.29, "shift_against_O_pm_per_MV_per_cm": 0.72}, "Hf": {"coordination": 6.4, "bond_A": 2.123, "bader_charge_e": 2.7, "mean_born_charge_e": 5.11, "shift_against_O_pm_per_MV_per_cm": 0.61}, "Zr": {"coordination": 6.5, "bond_A": 2.144, "bader_charge_e": 2.68, "mean_born_charge_e": 5.26, "shift_against_O_pm_per_MV_per_cm": 0.67}, "Ce": {"coordination": 6.5, "bond_A": 2.273, "bader_charge_e": 2.39, "mean_born_charge_e": 5.35, "shift_against_O_pm_per_MV_per_cm": 0.7}, "O": {"coordination": 3.2, "bond_A": 2.156, "bader_charge_e": -1.34, "mean_born_charge_e": -2.62}}, "largest_shear_stress_that_the_held_shape_leaves_GPa": 0.6, "vacancies'_and_guest_anions'_sites": [{"what": "anion vacancy", "bonded_sites": ["Ce", "Hf", "Zr"], "nearest_dopant_A": 2.1, "nearest_vacancy_A": 8.7}, {"what": "anion vacancy", "bonded_sites": ["Hf", "Hf", "La"], "nearest_dopant_A": 2.2, "nearest_vacancy_A": 8.7}], "effective_polar_frequency_per_cm": 310, "ions'_part_of_the_permittivity_33": {"linear": 16.4, "between fields of ±1 MV/cm": 16.4}}}}, "changes": {"from": "Hf0.5Zr0.5O2, stress-free", "the polar phase's mean static permittivity": {"r²SCAN+rVV10": 3.6, "r²SCAN": 4.1, "PBEsol": 3.9, "LDA": 3.2, "HSE06": 4.5, "methods_agree_on_the_sign": "yes"}, "the polar phase's e33, in C/m²": {"r²SCAN+rVV10": 0.82, "r²SCAN": 0.68, "PBEsol": 0.79, "LDA": 0.96, "HSE06": 0.48, "methods_agree_on_the_sign": "yes"}, "the polar phase's d33 with its plane clamped, in pm/V": {"r²SCAN+rVV10": 1.97, "r²SCAN": 1.58, "PBEsol": 2.02, "LDA": 2.43, "HSE06": 0.99, "methods_agree_on_the_sign": "yes"}, "the tetragonal phase's mean static permittivity": {"r²SCAN+rVV10": -28.6, "r²SCAN": -45.2, "PBEsol": -29.7, "LDA": -17.1, "HSE06": -32.5, "methods_agree_on_the_sign": "yes"}, "the monoclinic phase's mean static permittivity": {"r²SCAN+rVV10": 2.2, "r²SCAN": 2.5, "PBEsol": 2.2, "LDA": 1.8, "HSE06": 2.5, "methods_agree_on_the_sign": "yes"}}, "r²SCAN+rVV10_structure_of_the_polar_phase": {"cell_A": [[10.554, 0.0, 0.0], [0.0, 10.338, 0.0], [0.0, 0.0, 10.346]], "fractional_positions": {"La": "0.0000 0.9835 0.9902; 0.4988 0.5066 0.4834; 0.4999 0.2508 0.2368; 0.2525 0.4975 0.7527", "Hf": "0.9864 0.9951 0.5054; 0.0206 0.7564 0.2621; 0.9887 0.4852 0.4998; 0.0104 0.2545 0.7521; 0.7392 0.7616 0.5034; 0.7360 0.2515 0.4952; 0.5166 0.7629 0.2522; 0.5087 0.4940 0.9972; 0.5125 0.2587 0.7463; 0.2663 0.9874 0.2605; 0.2488 0.7591 0.0088; 0.2365 0.7646 0.5130; 0.2364 0.2628 0.0049", "Zr": "0.9922 0.7440 0.7331; 0.9857 0.4810 0.0131; 0.0186 0.2479 0.2522; 0.7595 0.9943 0.7467; 0.7719 0.9866 0.2537; 0.7335 0.7568 0.0128; 0.7681 0.4856 0.2534; 0.7387 0.2486 0.9966; 0.4765 0.9976 0.9924; 0.4937 0.9945 0.4973; 0.2626 0.0153 0.7289; 0.2448 0.4967 0.2549; 0.2361 0.2634 0.4998", "Ce": "0.7593 0.4973 0.7476; 0.5005 0.7584 0.7537", "O": "0.8446 0.8400 0.8617; 0.8826 0.8642 0.6197; 0.8743 0.8487 0.3776; 0.8873 0.8353 0.1318; 0.9485 0.5832 0.8375; 0.8605 0.6162 0.5849; 0.9301 0.5895 0.3252; 0.8312 0.5902 0.0762; 0.8715 0.3465 0.8806; 0.8865 0.3557 0.6233; 0.8718 0.3557 0.3814; 0.8865 0.3527 0.1327; 0.9245 0.0883 0.8041; 0.8219 0.0909 0.5678; 0.9397 0.0845 0.3307; 0.8178 0.0929 0.0859; 0.6084 0.8930 0.8823; 0.6347 0.8921 0.6232; 0.6224 0.8806 0.3812; 0.6375 0.8902 0.1322; 0.6395 0.6311 0.8726; 0.6220 0.6453 0.6206; 0.6683 0.6420 0.3532; 0.5789 0.6493 0.1028; 0.6114 0.3837 0.8704; 0.6399 0.3761 0.6234; 0.6371 0.3816 0.3650; 0.6452 0.3941 0.1108; 0.6824 0.1577 0.8151; 0.5697 0.1551 0.5716; 0.6871 0.1366 0.3355; 0.5727 0.1532 0.0448; 0.3371 0.8848 0.8773; 0.3830 0.8804 0.6231; 0.3633 0.8429 0.3783; 0.3903 0.8545 0.1216; 0.3703 0.6255 0.9205; 0.3584 0.6411 0.6117; 0.4061 0.6063 0.2861; 0.3768 0.3464 0.8786; 0.3777 0.3518 0.6245; 0.3472 0.3688 0.3713; 0.3701 0.4073 0.1109; 0.4297 0.0941 0.8138; 0.3252 0.1004 0.5644; 0.4344 0.0608 0.3234; 0.3275 0.1065 0.0918; 0.1106 0.7917 0.8806; 0.1294 0.8856 0.6366; 0.1187 0.8919 0.3858; 0.1479 0.8746 0.1406; 0.1031 0.6342 0.6069; 0.1676 0.6496 0.3621; 0.1245 0.6250 0.1010; 0.1101 0.3760 0.8860; 0.1213 0.3773 0.6195; 0.1107 0.3879 0.3745; 0.1329 0.3832 0.1309; 0.1705 0.1429 0.8457; 0.0828 0.1402 0.5935; 0.1869 0.1510 0.3338; 0.0825 0.1589 0.0910"}}, "notes_on_the_results": {"doubts": ["In every method the polar cell lies 36 to 40% of the way from the pure phase to the tetragonal phase, so its piezoelectric constants can be far from an undistorted one's.", "In every method the tetragonal cell has distorted with the cell's own period, and only 26 to 46% of the Hf and Zr that could have eight bonds keep them. That can halve its permittivity."]}, "run_times": ["one phase's search with PET-MAD, and its r²SCAN+rVV10 relaxations in our DFT code, 6 runs (94 atoms): 724 to 6,241 s each on 8 vCPUs (AMD EPYC, Intel Xeon).", "r²SCAN+rVV10 relaxations and responses to fields and strains, for 3 phases, in our DFT code (94 atoms): 8,703 s on 16 vCPUs (AMD EPYC).", "the phases relaxed again in r²SCAN, in our DFT code, with steps from PET-MAD (94 atoms): 396 s on 8 vCPUs (Intel Xeon).", "r²SCAN relaxations and responses to fields and strains, for 3 phases, in our DFT code (94 atoms): 3,831 s on 16 vCPUs (Intel Xeon).", "the phases relaxed again in PBEsol, in our DFT code, with steps from PET-MAD (94 atoms): 290 s on 8 vCPUs (AMD EPYC 9755).", "PBEsol relaxations and responses to fields and strains, for 3 phases, in our DFT code (94 atoms): 139 s on one H100.", "the phases relaxed again in LDA, in our DFT code, with steps from PET-MAD (94 atoms): 197 s on 8 vCPUs (AMD EPYC).", "LDA relaxations and responses to fields and strains, for 3 phases, in our DFT code (94 atoms): 116 s on one H100.", "HSE06 relaxations and responses to fields and strains, for 3 phases, in our DFT code (94 atoms): 32,191 s on 16 vCPUs (Intel Xeon)."]}